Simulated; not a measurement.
{"formula": "LaSi5", "space_group": "C2/m", "property": "surface energy and work function", "of": {"face": "(1 0 0)", "termination": "Si, with Si at 1.02 Å and Si at 1.44 Å beneath it as cut"}, "method": {"name": "r²SCAN on a slab", "program": "dft", "known_error": "In our r²SCAN tests, work functions were 0.2 eV too low on average and up to 0.7 (37 faces of 16 crystals), and five elements' mean surface energies within 21% of measurement; compounds' are untested."}, "notes": ["The surface stress is rough: in our test on one face of a metal, it went from 0.8 to 1.9 N/m with the mesh and the thickness.", "The cut breaks 11.5 Si–Si (2.35 to 2.39 Å) and 5.7 La–Si (3.37 Å) bonds per nm², for the two new faces together.", "The slab is bare and stoichiometric. A learned potential (PET-OMat) chose its cut and starting positions, from which r²SCAN relaxed it. A reconstruction may have been missed, and no other thickness was tried."], "caution": "Some of these results are doubtful; see the notes after them.", "values": {"surface_energy_J_per_m2": 0.74, "work_function_eV": 4.56, "tensile_surface_stress_averaged_over_directions_N_per_m": 1.6, "outer_atoms_move_out_from_slab_middle_A": {"Si": -0.56}}, "structure": {"cell": {"a": 15.022, "b": 3.919, "c": 8.913, "beta": 106.36}, "sites": [["La", "4i", 0.0788, 0, 0.2565], ["Si", "4i", 0.1389, 0, 0.6967], ["Si", "4i", 0.1682, 0, -0.0262], ["Si", "4i", 0.261, 0, 0.5798], ["Si", "4i", 0.4314, 0, 0.0374], ["Si", "4i", 0.4517, 0, 0.3722]], "relaxed_in": "r²SCAN", "starting_structure": "a calculated one from the Materials Project", "slab": {"atoms": 24, "thickness_A": 14.4, "surface_cell": {"a": 3.92, "b": 8.91, "gamma": 90.0}}}, "ground_state": {"method": "r²SCAN", "program": "dft", "energy_above_hull_meV_per_atom": 187, "magnetic_order": "none"}, "notes_on_the_results": {"notes": ["Relaxing forms new Si–Si bonds of 2.42 Å in place of severed ones.", "It moves Si atoms by up to 1.7 Å, so the values are of a face that has rearranged, and may no longer end as it was cut."]}, "run_times": {"this_property": ["The learned potential PET-OMat, first guess at the structure, which DFT may not use (12 atoms): 15 s on 4 vCPUs (AMD EPYC).", "The learned potential PET-OMat, screening and relaxations of candidate slabs, 3 runs (at most 112 atoms): from 58 s (1 face) to 5.9 min (14 faces) on 16 vCPUs, summing to 8.0 min.", "r²SCAN relaxation in a fixed cell, 3 runs (cell with vacuum): from 47 s (24 atoms, 50 k-points, 8 steps) to 2.5 min (24 atoms, 50 k-points, 9 steps) on 16 vCPUs, summing to 4.4 min.", "r²SCAN single point, 6 runs: from 13 s (12 atoms, 784 k-points) to 67 s (12 atoms, 952 k-points) on 16 vCPUs, summing to 3.2 min.", "Together these used 4.2 vCPU-hours.", "These runs were for 3 cuts of its faces together."]}}